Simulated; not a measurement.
{"formula": "Sr2CaRh3O8", "space_group": "R3m", "property": "band gap", "method": {"name": "HSE06, without phonons or spin–orbit coupling", "program": "dft", "known_error": "We have no test on such magnets, and in our tests on 44 magnetic insulators of 3d metals HSE06 missed the measured gap by 0.7 eV on average."}, "notes": ["Whether the gap is direct is judged in the zone of the magnetic cell, which is twice as large as the crystal's primitive cell and folds its bands.", "In our tests on eight semiconductors of Ru or Ir, HSE06's gaps were 0.3 eV wider than measured on average, and r²SCAN's were the nearer in six.", "An atomic sphere holds only a third to three quarters of a 4d or 5d ion's spin.", "The remaining notes are on the crystal's structure and ground state.", "r²SCAN can choose the wrong magnetic order, or give one to a crystal that really has none."], "caution": "Some of these results are doubtful; see the notes after them.", "structure": {"cell": {"a": 6.434, "c": 16.354}, "sites": [["Sr", "3a", 0, 0, 0], ["Sr", "3a", 0, 0, 0.3805], ["Ca", "3a", 0, 0, 0.6154], ["Rh", "9b", 0.1674, 0.8326, 0.8345], ["O", "3a", 0, 0, 0.2294], ["O", "3a", 0, 0, 0.7698], ["O", "9b", 0.1477, 0.8523, 0.1075], ["O", "9b", 0.1806, 0.8194, 0.5628]], "relaxed_in": "r²SCAN", "starting_structure": "a calculated one from the Alexandria database"}, "values": {"band_gap_eV": 0.23, "gap_type": "direct", "least_direct_gap_eV": 0.23, "sizes_of_the_largest_moments_within_atomic_spheres_μB": {"Rh": 0.18}}, "ground_state": {"method": "r²SCAN", "program": "dft", "energy_above_hull_meV_per_atom": 128, "band_gap_eV": 0.08, "magnetic_order": "antiferromagnetic"}, "notes_on_the_results": {"notes": ["HSE06 can hold up moments and open a false gap in a compound of a 4d or 5d metal that is really a metal, as many ruthenates and molybdates are."]}, "run_times": {"this_property": ["HSE06 single point with band energies, 3 runs (28 atoms, 25 k-points, spin-polarised): from 2.2 min (bands at 4 k-points) to 4.8 min (bands at 10 k-points) on 16 vCPUs, summing to 11 min.", "PBEsol+U single point (28 atoms, 16 k-points, spin-polarised): 13 s on 4 vCPUs (Intel Xeon).", "HSE06 single point (28 atoms, 25 k-points, spin-polarised): 45 s on 16 vCPUs (AMD EPYC).", "Together these used 3.2 vCPU-hours."]}}